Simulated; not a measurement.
{"formula": "CsPr(SO4)2", "space_group": "Pnna", "property": "refractive index and optical absorption", "method": {"name": "r²SCAN by independent particles, moved to HSE06's gap, without excitons, local fields, phonons or spin–orbit coupling", "program": "our DFT code", "known_error": "We have no test with 4f electrons held in the core, and in our tests on 54 other crystals with direct gaps over 1.2 eV, it missed the refractive index measured below the gap by 3% on average."}, "notes": ["The 4f electrons of Pr are held in the core, so every transition from or to them is missing, and the real crystal can absorb light below these onsets.", "The onsets share the error of HSE06's gap. In our tests on 19 crystals other than halides to which it gave over 6 eV, HSE06 missed the measured gap, mostly an edge of absorption, by 0.65 eV on average, and was usually too narrow.", "The remaining notes are on the crystal's structure and ground state.", "Pr is calculated as trivalent, with its 4f electrons held in the core, so their moment and levels are left out. Its PAW file is pslibrary's, regenerated with an added f projector that was set by agreement with VASP.", "Pr's filled 4f level can really lie above the anions' bands, and narrow the gap greatly.", "The gap in r²SCAN is usually too narrow, unless a real 4f level lies inside it."], "values": {"refractive_index_at_long_wavelengths": 1.64, "electronic_permittivity": 2.69, "refractive_index_at_589_nm": 1.65, "refractive_index_at_589_nm_by_polarisation": {"along a": 1.66, "along b": 1.63, "along c": 1.67}, "birefringence_at_long_wavelengths": 0.034, "birefringence_at_589_nm": 0.037, "abbe_number": 72, "onset_of_direct_absorption_at_1_per_μm_eV": 7.41, "onset_above_band_gap_eV": 0.09, "onset_of_direct_absorption_at_10_per_μm_eV": 7.66, "direct_absorption_at_589_nm_per_μm": 0, "efficiency_of_an_ideal_solar_cell_0.5_μm_thick_by_direct_absorption_percent": 0.0}, "structure": {"cell": {"a": 9.636, "b": 14.142, "c": 5.493}, "sites": [["Cs", "4d", 0.0771, 0.25, 0.25], ["Pr", "4c", 0.25, 0, 0.6768], ["S", "8e", 0.0856, 0.5851, 0.2629], ["O", "8e", 0.0619, 0.1138, 0.776], ["O", "8e", 0.0956, 0.0166, 0.3033], ["O", "8e", 0.1523, 0.6025, 0.5008], ["O", "8e", 0.1576, 0.6387, 0.0672]], "relaxed_in": "r²SCAN", "starting_structure": "a measured one from the Crystallography Open Database"}, "ground_state": {"method": "r²SCAN", "program": "our DFT code", "energy_above_hull_meV_per_atom": 0, "magnetic_order_without_4f_moments": "none"}, "notes_on_the_results": {"notes": ["Every transition is moved up by 1.23 eV, which makes the least direct gap 7.32 eV, as in HSE06. That is also its band gap.", "The transition across r²SCAN's least direct gap, at Γ, is forbidden or nearly so: its Kane energy 2|p|²/m is under 0.01 eV. The first transition at that point whose mean Kane energy is 1 eV or more lies 0.47 eV higher.", "Some polarisation reaches 1 per μm at 7.40 eV, and at 7.52 eV all of them do, a spread of 0.12 eV. By axis, it is first reached at 7.52 eV along a, 7.42 eV along b and 7.40 eV along c.", "Up to 14 eV, the mean ε₂, smoothed by 0.1 eV, has peaks of 0.93 at 7.8 eV, 1.5 at 8.7 eV and 3.4 at 11.6 eV."]}, "run_times": {"this_property": ["Our DFT code, HSE06 single point with band energies (48 atoms, 8 k-points, bands at 4 k-points): 4.3 min on 32 vCPUs (AMD EPYC).", "Our DFT code, r²SCAN single point with independent-particle optics (48 atoms, 30 k-points, 345 bands, k·p interpolation between the k-points): 72 s on 16 vCPUs (AMD EPYC).", "Our DFT code, r²SCAN single point with independent-particle optics (48 atoms, 30 k-points, 1 k-point for the optics, 124 empty bands): 38 s on 16 vCPUs (AMD EPYC).", "Together these used 2.8 vCPU-hours."]}}